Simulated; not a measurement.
{"fragment": "cyclo[CH(SiH)CHCHCHCH]", "formula": "SiC5H6", "face": "δ-Ni₂Si(100)", "about": "Part of a network of reactions for the thermal atomic layer deposition of Ni2Si on itself. The slab was cut from the crystal at rev-vdW-DF2's lattice (a = 5.016, b = 3.715, c = 7.040 Å), and is 6.9 Å thick, with its lowest 44% of atoms held and Ni outermost. In rev-vdW-DF2 it had the lowest surface energy, by only 1 to 3%, of 57 endings of 9 low-index faces that aren't polar, each in its smallest cell, at chemical potentials midway between those of the film's equilibria with its two neighbouring solids. In rev-vdW-DF2's tests of this slab with Cl, CO and an adatom, a finer k-mesh than the energies' moved an energy of adsorption by up to 0.007 eV (0.5%), a wider cell (where the site was the same) by 0.009 eV (0.7%), and more held layers by 0.07 eV (5.0%), where the percentages are of those energies' mean size. The film is taken to be this form of the crystal, though it may grow in another, or be amorphous.", "method": "Plane-wave PAW DFT. rev-vdW-DF2 made the structures and vibrations, from starts that learned potentials proposed, and r²SCAN+rVV10, optB88-vdW and RPBE are single points on those structures. optB88-vdW is close kin to rev-vdW-DF2, so their agreement shows little, and RPBE has no dispersion, so it binds large fragments too weakly. A star marks what is adsorbed. Each fragment is alone in its cell on a clean face, where a film that grows is crowded and rough. Energies are electronic, with no zero-point energy unless they say so. The slab is Ni48Si24, with its lowest 32 atoms held, in a cell of 1.05 nm² by 22.5 Å, with a dipole correction. Its k-mesh is 2×2 shifted for structures and 3×3 for energies, which are extrapolated from a Gaussian smearing of 0.2 eV. Each energy had a search for lower electronic states. rev-vdW-DF2's also tested for a magnet, and the other methods have spin only where it found one. Free molecules and solids were relaxed in rev-vdW-DF2 too, in cells and meshes of their own, and each method has one cutoff for them and the slab. Atoms count as bonded within 1.22 times the sum of their covalent radii plus 0.1 Å, and hollows of different stacking aren't told apart. Wavenumbers are with the slab held still, so by the reduced mass the stretch of a bond to one of its atoms is too low, by up to about half where that atom is much the lighter.", "search": "The learned potential PET-MAD relaxed 112 starts, which were made by docking it at random sites. It then tried 96 changes to the lowest. Another learned potential relaxed 144 more starts. DFT relaxed 4 of the proposed structures.", "known_errors": ["Against 9 binding energies of H, O and small molecules on Ru, Rh and Ir, derived from measurements, the mean absolute error was 0.33 eV (29% of the mean size) in rev-vdW-DF2, 0.49 (43%) in r²SCAN+rVV10, 0.33 (29%) in optB88-vdW and 0.29 (25%) in RPBE. In rev-vdW-DF2, all of them were too strong. RPBE's error is mostly that of NH₃ and two alkanes, which it binds too weakly or not at all. In rev-vdW-DF2, 7 differences between them of over 0.2 eV (0.61 on average) were 25% off, and 100% had the right sign. So rev-vdW-DF2 missed our pass mark (0.2 eV and 25%, with differences under 50% off and 85% right in sign). Trends between faces are barely tested. No measured case had a halogen, a precursor or a large ligand, or was on Mo or a compound.", "A random 75 early fragments were searched again, about three times as hard and from another seed. In rev-vdW-DF2 that found a state over 0.1 eV lower (3% of a mean formation energy) in 6 of them, by at most 0.8 eV. The larger ones among them had had about 50 to 65 starts on PET-MAD, where later ones have 112."], "first_starts_that_became_something_else_on_PET-MAD": {"[CH]1[CH][CH]2[SiH][CH]2[CH]1*": 32, "(Cp)* + SiH*": 10, "cyclo[CH(Si)CHCHCHCH]* + H*": 4, "cyclo[CCHCH(SiH)CHCH]* + H*": 2, "others": 3}, "formation_energy_eV": {"reaction": "SiH4(g) + 5 CH4(g) → cyclo[CH(SiH)CHCHCHCH]* + 9 H2(g)", "rev-vdW-DF2": 3.39, "r²SCAN+rVV10": 3.83, "optB88-vdW": 3.7, "RPBE": 5.4, "range": "2.01 eV, 49% of their mean size (0.44 eV without RPBE)", "signs": "agree"}, "in_rev-vdW-DF2": {"bonded": "Si to 3 Ni and 3 Si; H to 1 Ni; C to 1 Ni (×4)", "bonds_to_the_slab_Å": {"Si1–Ni(s)": [2.27, 2.28, 2.44], "Si1–Si(s)": [2.65, 2.68, 2.75], "H2–Ni(s)": [1.58], "C5–Ni(s)": [2.1], "C7–Ni(s)": [2.1], "C9–Ni(s)": [2.11], "C11–Ni(s)": [2.09]}, "own_bonds_Å": {"Si1–H2": 1.76, "Si1–C3": 1.95, "C3–C5": 1.52, "C5–C7": 1.42, "C7–C9": 1.48, "C3–C11": 1.52, "C9–C11": 1.42}, "bader_charge_e": -0.01, "bader_charges_e": {"Si1": 1.18, "C3": -0.57, "C5": -0.13, "C7": -0.11, "C9": -0.11, "C11": -0.13}, "work_function_eV": {"clean": 4.95, "with_it": 4.21}, "d_band_centre_of_the_bonded_atoms_when_clean_eV": -1.52, "largest_move_of_a_slab_atom_Å": 0.42, "wavenumbers_cm-1": "137 144 190 218 242 306 332 368 417 487 555 639 728 736 748 755 813 848 878 898 955 958 1040 1045 1050 1163 1229 1299 1327 1385 1542 2878 3073 3076 3088 3099", "poses_and_their_eV_above_it_on_the_structures_mesh": [["Si to 3 Ni and 3 Si; H to 1 Ni; C to 1 Ni (×4)", 0.0], ["Si to 2 Ni and 1 Si; C to 1 Ni (×4)", 0.08], ["Si to 3 Ni and 3 Si; C to 1 Ni (×4)", 0.14], ["Si to 2 Ni and 1 Si; H to 1 Ni; C to 1 Ni (×4)", 0.47]], "structure_Å": "Si1 0.00 0.00 0.56; H2 0.30 -1.61 1.22; C3 1.02 1.04 1.86; H4 0.65 0.65 2.84; C5 2.54 0.88 1.83; H6 3.00 -0.02 2.23; C7 3.13 2.17 1.91; H8 4.11 2.37 2.34; C9 2.06 3.19 1.91; H10 2.22 4.18 2.34; C11 0.80 2.54 1.83; H12 -0.12 2.97 2.23; Ni(s) 0.05 -0.10 -1.88; Si(s) -1.65 -1.78 -0.73; Si(s) -0.51 2.25 -0.74; Si(s) 2.30 -0.43 -0.75; Ni(s) -1.96 0.47 -0.47; Ni(s) 0.66 -2.02 -0.27; Ni(s) 3.64 1.26 0.09; Ni(s) 1.12 3.66 0.09"}, "run_times": ["a search for a fragment's poses with the learned potential PET-MAD (84 atoms): 677 s on 16 vCPUs (AMD EPYC).", "relaxations with a learned potential, and not DFT (84 atoms): 36 s on one shared H100.", "rev-vdW-DF2 relaxation of a slab, 5 runs (72 to 84 atoms): 23 to 82 s each on 16 vCPUs (AMD EPYC).", "rev-vdW-DF2 single point on a slab, with a search for lower electronic states, 4 runs (72 to 84 atoms): 21 to 301 s each on 16 vCPUs (AMD EPYC).", "r²SCAN+rVV10 single point on a slab, with a search for lower electronic states, 2 runs (72 to 84 atoms): 89 to 165 s each on 16 vCPUs (AMD EPYC).", "optB88-vdW single point on a slab, with a search for lower electronic states, 2 runs (72 to 84 atoms): 32 to 59 s each on 16 vCPUs (AMD EPYC, Intel Xeon).", "RPBE single point on a slab, with a search for lower electronic states, 2 runs (72 to 84 atoms): 26 to 53 s each on 16 vCPUs (AMD EPYC).", "rev-vdW-DF2 force constants of an adsorbate by finite differences in the DFT code, 2 runs (84 atoms): 448 to 614 s each on 16 vCPUs (AMD EPYC, Intel Xeon)."]}